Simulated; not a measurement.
{"formula": "RbCrBr3", "space_group": "P-1", "property": "relaxed structure and formation energy", "method": {"name": "r²SCAN+U+rVV10 (U = 1 eV on Cr)", "program": "dft", "known_error": "On oxides and halides with a U in our tests, it missed measured formation enthalpies by 0.03 eV per atom and volumes by 2% on average. Its competing phases and elements may have used any of our builds. Put on one zero, their energies agreed within 0.13 meV per atom in nine of ten, but about one magnetic run in fifty ended in another state."}, "notes": ["The hull is built from a list of measured and predicted phases of these elements, in the same method. Most of those were relaxed by a learned potential and then loosely by DFT, which in a few left the potential's cell as it was.", "The energies of the metals with a U, and of O₂, F₂ and Cl₂, each have a shift that is fitted to measured formation enthalpies.", "A label such as Cr1 counts that element's sites, in the structure's order.", "The formation energy is relative to bcc Rb, Cr's fitted energy and solid Br₂.", "In our tests on five chlorides and bromides, the gap in r²SCAN with a U was up to 1.5 eV too narrow.", "r²SCAN+U+rVV10 can choose the wrong magnetic order, or give one to a crystal that really has none.", "With a U, an order of the d orbitals can distort a crystal far more than it really does."], "caution": "Some of these results are doubtful; see the notes after them.", "values": {"formation_energy_eV_per_atom": -1.402, "energy_above_hull_meV_per_atom": 0, "band_gap_eV": 1.29, "gap_is_direct": false, "least_direct_gap_eV": 1.35, "density_g_per_cm3": 4.13, "volume_Å3_per_atom": 30.33, "magnetic_order": "ferrimagnetic", "kind_of_order_is_decided_in_this_method": true, "net_moment_μB_per_formula_unit": 0.0, "dimensions_of_bonding": 3, "is_polar": false, "nearest_neighbours_Å": {"Cr–Br": 2.54, "Rb–Br": 3.45}, "neighbours": {"Rb": "12 Br (9 at 3.45 to 3.71 and 3 at 4.19 to 4.34 Å) [distorted RbBr₁₂ anticuboctahedron]", "Cr1": "6 Br (2 at 2.55, 2 at 2.58 and 2 at 2.88 Å) [CrBr₆ octahedron, uneven bonds, angles 83 to 97°]", "Cr2": "6 Br (2 at 2.54, 2 at 2.60 and 2 at 2.88 Å) [CrBr₆ octahedron, uneven bonds, angles 82 to 98°]", "Br1": "2 Cr at 2.55 and 2.88 Å (74° apart) and 4 Rb (3 at 3.52 to 3.67 and 1 at 4.23 Å)", "Br2": "2 Cr at 2.58 and 2.60 Å (78° apart) and 4 Rb (1 at 3.68, 2 at 3.70 and 1 at 4.19 Å)", "Br3": "2 Cr at 2.54 and 2.88 Å (74° apart) and 3 Rb (1 at 3.45, 1 at 3.68 and 1 at 3.71 Å)"}, "shortest_distances_of_other_pairs_Å": {"Cr–Cr": 3.27}, "lowest_mixture_of_other_formulas": [{"formula": "Rb2CrBr4", "space_group": "Cmce", "share_of_atoms": 0.7, "formation_energy_eV_per_atom": -1.573, "structure_is_by_analogy": true}, {"formula": "CrBr2", "space_group": "C2/m", "share_of_atoms": 0.3, "formation_energy_eV_per_atom": -0.964, "structure_is_from": "the Materials Project"}], "energy_above_that_mixture_meV_per_atom": -12}, "structure": {"cell": {"a": 6.544, "b": 7.276, "c": 7.322, "alpha": 60.76, "beta": 88.94, "gamma": 85.82}, "sites": [["Rb", "2i", 0.2409, 0.67, 0.6607], ["Cr", "1a", 0, 0, 0], ["Cr", "1d", 0.5, 0, 0], ["Br", "2i", 0.2014, 0.1681, 0.6622], ["Br", "2i", 0.2309, 0.1636, 0.1559], ["Br", "2i", 0.3171, 0.6607, 0.1655]], "relaxed_in": "r²SCAN+U+rVV10 (U = 1 eV on Cr)", "before_relaxation": {"source": "a guess, made by putting other elements into a known structure and scaling its cell", "space_group": "C2/m", "cell": {"a": 13.131, "b": 7.531, "c": 6.499, "beta": 91.72}, "sites": [["Rb", "4i", 0.3326, 0, 0.2506], ["Cr", "2a", 0, 0, 0], ["Cr", "2c", 0, 0, 0.5], ["Br", "4i", 0.1604, 0, 0.7089], ["Br", "8j", 0.0765, 0.2327, 0.2324]]}}, "notes_on_the_results": {"notes": ["DFT reaches this structure both by itself and after a learned potential has taken the relaxation's first steps. No distortion of lower symmetry was looked for, except any that an order of spins or orbitals brings, so the crystal may be unstable against one.", "The crystal's relaxation began in space group C2/m with 10 atoms in the primitive cell, and didn't keep that symmetry.", "Through its 6 Br, each Cr shares faces with 2 Cr. That count leaves out Rb.", "Another structure of this formula, one built by analogy in space group C2/c, is level with the crystal, and has nearly the same volume.", "Its opposed Cr moments are equal, as in an antiferromagnet, and it counts as ferrimagnetic only because no symmetry relates their sites.", "Occupations of the d shells' natural orbitals, out of 1 for each spin, with U = 1 eV on Cr: Cr1, majority 0.99 × 3, 0.98, 0.31 and minority 0.18, 0.09, 0.05, 0.04 × 2; Cr2, majority 0.99 × 3, 0.98, 0.31 and minority 0.18, 0.09, 0.06, 0.04 × 2.", "The electrons with a U may settle in several states, and this is the lowest that a search found in this cell. The orbitals with a U have less symmetry than the starting structure, and the atoms were free to follow.", "The band gap runs from the top of the valence bands at the zone-boundary point k = (0.5, 0, 0) in the spin of the positive moments to the bottom of the conduction bands at a point near k = (0.22, 0.48, 0.04) in the other. The least direct gap within one spin lies at the zone-boundary point k = (0, 0.5, 0). Here k is in the reciprocal axes of the conventional cell."]}, "run_times": {"relaxation_and_ground_state": ["The learned potential PET-OMat, first guess at the structure, which DFT may not use (10 atoms): 15 s on 4 vCPUs (Intel Xeon).", "r²SCAN+U+rVV10 single point, 13 runs (spin-polarised): from 11 s (10 atoms, 24 k-points, light settings) to 26 s (20 atoms, 12 k-points, light settings) on 4 vCPUs (Intel Xeon), summing to 4.3 min.", "r²SCAN+U+rVV10 single point, 19 runs (spin-polarised): from 6 s (20 atoms, 15 k-points, light settings) to 1.8 min (20 atoms, 108 k-points) on 16 vCPUs (Intel Xeon), summing to 8.1 min.", "r²SCAN+U+rVV10 search for the lowest filling of the orbitals, 4 runs (spin-polarised, light settings): from 35 s (10 atoms, 9 k-points) to 66 s (20 atoms, 4 k-points) on 4 vCPUs (Intel Xeon), summing to 3.2 min.", "r²SCAN+U+rVV10 relaxation, 7 runs (spin-polarised): from 12 s (10 atoms, 24 k-points, 2 steps) to 86 s (20 atoms, 16 k-points, 13 steps) on 16 vCPUs (Intel Xeon), summing to 3.5 min.", "r²SCAN+U+rVV10 single point with band energies, 2 runs (10 atoms, 140 k-points, spin-polarised): 22 s (bands at 15 k-points) and 43 s (bands at 145 k-points) on 16 vCPUs (Intel Xeon).", "Together these used 3.9 vCPU-hours."]}}